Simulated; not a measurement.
{"formula": "Rb2NiPt2Se4", "space_group": "Fmmm", "property": "effective masses", "method": {"name": "r²SCAN+rVV10 without spin–orbit coupling or phonons, as the bare bands' conductivity masses, averaged over each edge's carriers at 300 K", "program": "The DFT code and BoltzTraP2 26.3.1", "known_error": "We have no test on the edges of a gap that may lie between d levels, whose masses depend strongly on the functional."}, "notes": ["A carrier's mass is the harmonic mean over directions.", "The distance to the next band is the least at one k-point, among the states within 0.1 eV of the edge.", "Coordinates of k are in the reciprocal axes of the conventional cell."], "caution": "Some of these results are doubtful; see the notes after them.", "values": {"electron_mass_mₑ": 0.99, "electron_masses_by_direction_mₑ": {"along c": 0.49, "along b": 1.5, "along a": 3.1}, "electron_density_of_states_mass_mₑ": 1.4, "effective_density_of_conduction_states_at_300_K_per_cm3": 3.9e+19, "conduction_bottom_at": "zone-boundary point k = (0, 1, 1)", "distance_to_the_next_conduction_band_eV": 0.65, "hole_mass_mₑ": 1.0, "hole_masses_by_direction_mₑ": {"along c": 0.69, "along b": 1.0, "along a": 1.8}, "hole_density_of_states_mass_mₑ": 0.99, "effective_density_of_valence_states_at_300_K_per_cm3": 2.5e+19, "valence_top_at": "zone-boundary point k = (0, 1, 1)", "distance_to_the_next_valence_band_eV": 0.31}, "structure": {"cell": {"a": 6.64, "b": 10.534, "c": 13.415}, "sites": [["Rb", "8i", 0, 0, 0.3532], ["Ni", "4a", 0, 0, 0], ["Pt", "8e", 0.25, 0.25, 0], ["Se", "16m", 0, 0.1634, 0.1175]], "relaxed_in": "r²SCAN+rVV10", "starting_structure": "a calculated one from the Open Quantum Materials Database"}, "ground_state": {"method": "r²SCAN+rVV10", "program": "dft", "energy_above_hull_meV_per_atom": 13, "magnetic_order": "none"}, "notes_on_the_results": {"notes": ["HSE06 puts the conduction bottom near k = (0.42, 0, 0.99), so the electrons' masses may differ from these.", "The gap of these bands, 0.74 eV, is well under HSE06's with spin–orbit coupling, 1.54, but HSE06 can overstate the gaps of such compounds, so either may be the nearer.", "The remaining notes are on the crystal's structure and ground state.", "At its size, the gap in r²SCAN+rVV10 is typically 20 to 40% too narrow, by our tests, and can be under half the real one."]}, "run_times": {"this_property": ["r²SCAN+rVV10 single point with band energies, 5 runs (9 atoms, 5×5×5 k-mesh): from 8 s (bands at 48 k-points) to 33 s (bands at 260 k-points) on 16 vCPUs (Intel Xeon), summing to 97 s.", "r²SCAN+rVV10 single point with band energies (9 atoms, 5×5×5 k-mesh, bands at 9 k-points): 15 s on 4 vCPUs (Intel Xeon).", "BoltzTraP2, band interpolation and Boltzmann transport (9 atoms, 3 bands, 479 irreducible k-points): 15 s on 4 vCPUs (AMD EPYC).", "Together these used 28 vCPU-minutes."]}}